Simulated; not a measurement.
{"formula": "Sc5ZrAl4", "space_group": "P4/mmm", "property": "electric field gradients and quadrupole couplings", "method": {"name": "r²SCAN", "program": "dft", "known_error": "In our tests on 74 crystals, none a known magnet or with a U, 83 quadrupole couplings lay typically 10% from the measured ones, but small ones can be far off, and in four salts with nearly degenerate d orbitals Fe's Mössbauer splittings were mostly 1.6 to 3 times too large."}, "notes": ["The gradients are for atoms at rest. Vzz is the tensor's principal value of largest size. A coupling is the size of eQVzz/h, for the isotope's tabulated quadrupole moment Q (Stone, IAEA, INDC(NDS)-0833, 2021). A site's number counts its element's sites in the structure's order.", "The gradients are those of the magnetic state, whose order, uneven filling of the orbitals or slight distortion can give a site a gradient or an asymmetry that the structure's symmetry forbids. Where it makes a site's atoms differ, the largest is given. An NQR line leaves out the hyperfine field of that order, which would split it."], "caution": "Some of these results are doubtful; see the notes after them.", "values": {"sites": {"Sc1": {"Vzz_1e21_V_per_m2": 0.03}, "Sc2": {"Vzz_1e21_V_per_m2": -0.01}, "Sc3": {"Vzz_1e21_V_per_m2": 0.3, "asymmetry": 0.0, "isotope": "45Sc", "quadrupole_coupling_size_MHz": 1.58, "highest_NQR_line_MHz": 0.338}, "Zr": {"Vzz_1e21_V_per_m2": 3.13, "asymmetry": 0.0, "isotope": "91Zr", "quadrupole_coupling_size_MHz": 13.3, "highest_NQR_line_MHz": 3.99}, "Al1": {"Vzz_1e21_V_per_m2": -0.09, "asymmetry": 0.0, "Vzz_axis": "along c", "isotope": "27Al", "quadrupole_coupling_size_MHz": 0.32, "highest_NQR_line_MHz": 0.096}, "Al2": {"Vzz_1e21_V_per_m2": -0.41, "asymmetry": 0.0, "Vzz_axis": "along c", "isotope": "27Al", "quadrupole_coupling_size_MHz": 1.44, "highest_NQR_line_MHz": 0.431}}}, "structure": {"cell": {"a": 3.356, "c": 17.892}, "sites": [["Sc", "1a", 0, 0, 0], ["Sc", "2g", 0, 0, 0.1898], ["Sc", "2g", 0, 0, 0.3825], ["Zr", "1d", 0.5, 0.5, 0.5], ["Al", "2h", 0.5, 0.5, 0.0947], ["Al", "2h", 0.5, 0.5, 0.286]], "relaxed_in": "r²SCAN", "starting_structure": "a calculated one from the Alexandria database"}, "ground_state": {"method": "r²SCAN", "program": "dft", "energy_above_hull_meV_per_atom": 49, "magnetic_order": "antiferromagnetic", "kind_of_order_is_decided_in_this_method": false}, "notes_on_the_results": {"notes": ["At Al1, a coarser mesh of k-points changes the gradient by 6%.", "By Löwdin's projections, Al1's p orbital along the axis of Vzz holds 0.84 electrons, and the two across it 0.83 each on average; Al2's p orbital along the axis of Vzz holds 0.92 electrons, and the two across it 0.83 each on average. These counts move charge from anions to cations, so they compare only between sites with like neighbours, and to about 0.03 electron. In our tests an imbalance of under 0.2 electron followed the gradient poorly.", "At Sc1, Sc2, Sc3 and Zr, a coarser mesh of k-points may change the gradient by up to a quarter, or by 0.04 × 10²¹ V/m² where it is small.", "At Sc1 the asymmetry comes out as 0.00, and 45Sc's coupling and highest NQR line as 0.165 and 0.035 MHz. Only Vzz is given as a value, and it shows only that the gradient is near zero, since in a metal so small a one may be mostly the k-mesh's noise.", "At Sc2 the asymmetry comes out as 0.00, and 45Sc's coupling and highest NQR line as 0.03 and 0.007 MHz. Only Vzz is given as a value, and it shows only that the gradient is near zero, since in a metal so small a one may be mostly the k-mesh's noise.", "The remaining notes are on the crystal's structure and ground state.", "The magnetic order is undecided, since the lowest states are too close to rank with confidence. Only some starts reach its moments, and DFT often gives such a metal moments that the real one lacks, so this one's may not be real."]}, "run_times": {"this_property": ["r²SCAN single point with electric field gradients, 2 runs (20 atoms, spin-polarised): 30 s (256 k-points) and 43 s (484 k-points) on 16 vCPUs (AMD EPYC).", "r²SCAN single point (20 atoms, 256 k-points, spin-polarised): 34 s on 16 vCPUs (AMD EPYC).", "Together these used 29 vCPU-minutes."]}}